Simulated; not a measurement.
{"formula": "Sc4Rh3Al", "space_group": "P4/mmm", "property": "electric field gradients and quadrupole couplings", "method": {"name": "r²SCAN", "program": "dft", "known_error": "In our tests on 74 crystals, 83 quadrupole couplings of various elements lay typically 10% from the measured ones, and within 25% four times in five, though small ones can be far off."}, "notes": ["The gradients are for atoms at rest. Vzz is the tensor's principal value of largest size. A coupling is the size of eQVzz/h, for the isotope's tabulated quadrupole moment Q (Stone, IAEA, INDC(NDS)-0833, 2021). A site's number counts its element's sites in the structure's order."], "caution": "Some of these results are doubtful; see the notes after them.", "values": {"sites": {"Sc": {"Vzz_1e21_V_per_m2": 0.87, "asymmetry": 0.12, "isotope": "45Sc", "quadrupole_coupling_size_MHz": 4.64, "highest_NQR_line_MHz": 0.993}, "Rh1": {"Vzz_1e21_V_per_m2": null}, "Rh2": {"Vzz_1e21_V_per_m2": 4.25, "asymmetry": 0.0}, "Rh3": {"Vzz_1e21_V_per_m2": -1.87, "asymmetry": 0.0}, "Al": {"Vzz_1e21_V_per_m2": 0.15, "asymmetry": 0.0, "Vzz_axis": "along c", "isotope": "27Al", "quadrupole_coupling_size_MHz": 0.531, "highest_NQR_line_MHz": 0.159}}}, "structure": {"cell": {"a": 4.567, "c": 6.622}, "sites": [["Sc", "4i", 0, 0.5, 0.2409], ["Rh", "1a", 0, 0, 0], ["Rh", "1b", 0, 0, 0.5], ["Rh", "1c", 0.5, 0.5, 0], ["Al", "1d", 0.5, 0.5, 0.5]], "relaxed_in": "r²SCAN", "starting_structure": "a calculated one from the Alexandria database"}, "ground_state": {"method": "r²SCAN", "program": "dft", "energy_above_hull_meV_per_atom": 58, "magnetic_order": "none"}, "notes_on_the_results": {"notes": ["In 10²¹ V/m², Vzz comes out as +0.11 (asymmetry 0.00) at Rh1. That isn't given as a value, since it changes much with the k-points.", "By Löwdin's projections, Al's p orbital along the axis of Vzz holds 0.91 electrons, and the two across it 0.93 each on average. These counts move charge from anions to cations, so they compare only between sites with like neighbours, and to about 0.03 electron. In our tests an imbalance of under 0.2 electron followed the gradient poorly.", "At Sc, Rh2 and Rh3, a coarser mesh of k-points may change the gradient by up to a quarter, or by 0.04 × 10²¹ V/m² where it is small."]}, "run_times": {"this_property": ["r²SCAN single point with electric field gradients (8 atoms, 2,916 k-points): 14 s on 16 vCPUs (AMD EPYC).", "r²SCAN single point with electric field gradients (8 atoms, 1,372 k-points): 27 s on 4 vCPUs (AMD EPYC).", "r²SCAN single point (8 atoms, 640 k-points): 19 s on 4 vCPUs (AMD EPYC).", "Together these used 6.8 vCPU-minutes."]}}